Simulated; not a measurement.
{"formula": "CsAsP2O8", "space_group": "P-3", "property": "band gap", "method": {"name": "HSE06, without phonons or spin–orbit coupling, but for the values that name the coupling", "program": "dft", "known_error": "In our tests on crystals other than halides to which it gave 4 to 6 eV, HSE06 missed 14 measured band gaps by 0.4 eV on average, nearly always too narrow, and 28 edges of absorption by as much, either way."}, "notes": ["HSE06's band edges were sought on its k-mesh, at points where the ground state's bands lie at or near their edges, and where its own levels pointed to a narrower gap. So a place that symmetry doesn't fix is usually taken from those bands, and is only rough.", "Coordinates of k are in the reciprocal axes of the conventional cell."], "values": {"band_gap_eV": 5.47, "gap_type": "indirect", "valence_top_at": "A", "conduction_bottom_at": "Γ", "least_direct_gap_eV": 5.6, "least_direct_gap_at": "near k = (0, 0, 0.27)", "band_gap_with_spin_orbit_eV": 5.46}, "structure": {"cell": {"a": 4.667, "c": 9.271}, "sites": [["Cs", "1a", 0, 0, 0], ["As", "1b", 0, 0, 0.5], ["P", "2d", "1/3", "2/3", 0.324], ["O", "2d", "1/3", "2/3", 0.1645], ["O", "6g", 0.0451, 0.3341, 0.3844]], "relaxed_in": "r²SCAN", "starting_structure": "a calculated one from the Open Quantum Materials Database"}, "ground_state": {"method": "r²SCAN", "program": "dft", "energy_above_hull_meV_per_atom": 0, "band_gap_eV": 4.22, "magnetic_order": "none"}, "notes_on_the_results": {"notes": ["The gap with spin–orbit coupling is HSE06's, less the 0.01 eV that the coupling takes from the gap in r²SCAN on this structure."]}, "run_times": {"this_property": ["HSE06 single point with band energies (12 atoms, 32 k-points, bands at 2 k-points): 10 s on 16 vCPUs (AMD EPYC).", "r²SCAN+SOC single point with band energies (12 atoms, 75 k-points, with a search for the band edges over many further k-points): 8 s on 16 vCPUs (AMD EPYC).", "Together these used 4.8 vCPU-minutes.", "Of these, the runs added for a study of the band edges with spin–orbit coupling (methods run: r²SCAN+SOC) used 2.1 vCPU-minutes.", "A calculation may also rest on runs that weren't added for it."]}}